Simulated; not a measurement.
{"formula": "SiO2", "space_group": "P6_322", "property": "point defect", "of": {"defect": "O vacancy", "site": ["O", "6g", 0.4129, 0, 0]}, "method": {"name": "r²SCAN supercell at one k-point, searched from several starting structures in PBEsol, corrected for its size, and set against HSE06's band edges", "program": "VASP 6.6.1, with our DFT code for the band edges and the permittivity, and pydefect 0.10.1 for the correction", "known_error": "Seven anion vacancies' levels were 0.6 eV from measured ones on average; formation energies were 0.5 eV off for Schottky and Frenkel pairs, nearly all in halides, and a like calculation of neutral oxygen vacancies was 0.8 eV off."}, "notes": ["The remaining notes are on the crystal's structure and ground state.", "The gap in r²SCAN is typically 20 to 30% too narrow, by our tests."], "caution": "Some of these results are doubtful; see the notes after them.", "values": {"stable_charges": null, "transition_levels": null, "formation_energy_with_fermi_level_at_valence_band_top_eV": null, "formation_energy_with_fermi_level_in_mid_gap_eV": null}, "structure": {"cell": {"a": 5.035, "c": 8.565}, "sites": [["Si", "4f", "1/3", "2/3", 0.063], ["O", "2c", "1/3", "2/3", 0.25], ["O", "6g", 0.4129, 0, 0]], "relaxed_in": "r²SCAN", "starting_structure": "a calculated one from the Materials Project"}, "ground_state": {"method": "r²SCAN", "program": "our DFT code", "energy_above_hull_meV_per_atom": 13, "magnetic_order": "none"}, "notes_on_the_results": {"notes": ["Charges from +2 to −2 were calculated, in a supercell of 48 atoms whose images lie 9.9 Å apart. There, at one mean-value k-point, away from Γ, VASP relaxed 14 defect structures with PBEsol, and then, with r²SCAN, the best at each charge that the defect held. A relaxation stops, often at its first step in the second functional, once it is predicted to gain under 4 meV more in the first or 8 meV in the second, and that gain is counted. One that runs out of steps may have up to 50 meV left. The size correction (after Kumagai and Oba) uses a static permittivity taken as 3.8. In our DFT code's perturbation theory with r²SCAN a polar vibration is too near zero in frequency to fix the permittivity, and that vibration is taken as real and very soft. Of two sites it is on the one that is lowest at a charge of +2, by 0.15 eV in PBEsol. Its other charges were started only there, and on another site its levels may differ.", "The band edges are HSE06's, by our DFT code, 7.3 eV apart. Aligned by the mean electrostatic potential, HSE06's valence-band top lies 0.88 eV below r²SCAN's, and its conduction-band bottom 0.27 eV above r²SCAN's, whose gap is 6.18 eV with the supercell's settings. Unless it is said below, a deep level stays put while those edges move, so its depth changes by that edge's shift.", "The defect's levels aren't settled, since at a charge of −2 the whole cell rearranged. Started from the same rearrangement, the perfect supercell gains nothing that matters in PBEsol, so the rearrangement is the defect's own, and reaches too far for this cell.", "The study goes on without counting those runs of the defect, so none of the numbers below is settled. As the Fermi level rises through the gap, the defect's charge goes from +2 to 0. (+2/0) lies 1.43 eV above the valence-band top and 5.89 eV below the conduction-band bottom. It takes more than one electron at once (negative U), and there the charge +1 lies 0.15 eV higher.", "At a charge of +2, its 2 nearest Si (at first 1.61 Å away) move about 0.55 Å outwards. At a charge of 0, its 2 nearest Si (at first 1.61 Å away) move about 0.25 Å inwards.", "Formation energy, not settled: 0.99 eV with the Fermi level in mid-gap (−1.87 eV at the valence-band top and 0.99 eV at the conduction-band bottom), under the conditions of growth that favour the defect most, with a chemical potential, counted from the element at 0 K, of −4.51 eV for O, in equilibrium with elemental Si. Under the conditions that favour it least, it costs 3.41 eV more. Where the energy is below zero, the defect would form until it had moved the Fermi level.", "At a charge of +2 the defect can capture an electron from the conduction-band bottom, which frees 5.74 eV. Its luminescence isn't settled, since its levels aren't, so these numbers are only for information. The atoms then move, by 7.1 amu^½ Å in mass-weighted distance, and give 2.74 eV to phonons, so the emission peaks at 3.00 eV. Of that relaxation, 0.35 eV is the correction for the cell's size, mostly for the ions' polarisation beyond it. The motion and its forces are only those within the cell. By the forces that set off that motion, the phonons' mean energy is 37 meV, and so the Huang–Rhys factor is 73. That makes the band 0.75 eV wide at half its height in the cold, and 0.96 eV at 300 K. The two states' parabolas cross 0.82 eV up, which is the classical barrier to capture without light. Any error in HSE06's gap passes into these energies. This capture is at the level (+2/+1), 1.58 eV above the valence-band top and 5.74 eV below the conduction-band bottom. That isn't among the levels above, since the state at a charge of +1 misses being stable by 0.15 eV where it comes nearest. In that state, with one unpaired electron and 77% of the atoms' spin on two Si and four O, its 2 nearest Si (at first 1.61 Å away) move by under 0.05 Å on average.", "At a charge of −2 at least one starting structure didn't settle, or rearranged the whole cell, and is left out.", "These further numbers aren't settled. Another state at a charge of −2 isn't counted, since the whole cell rearranged. If it is counted, then by r²SCAN's own states, at +2, +1, 0, −1 and −2, the uncounted state at a charge of −2 misses being stable by 1.32 eV.", "The remaining notes are on the crystal's structure and ground state.", "The crystal lies 13 meV per atom above another structure of this formula, a measured one (COD 9005017) in space group P3_221."]}, "run_times": {"this_property": ["Our DFT code, r²SCAN single point (12 atoms, 75 k-points): 6 s on 4 vCPUs (Intel Xeon).", "Our DFT code, HSE06 single point with band energies (12 atoms, 48 k-points, bands at 2 k-points): 21 s on 16 vCPUs (Intel Xeon).", "Our DFT code, r²SCAN single point with band energies (12 atoms, 144 k-points, bands at 4 k-points): 12 s on 4 vCPUs (Intel Xeon).", "Our DFT code, r²SCAN DFPT Γ-point phonons, permittivity and Born charges with their ground state (12 atoms, 75 k-points, further k-points of its own for the field's response): 22 s on 16 vCPUs (AMD EPYC).", "pydefect, finite-size charge corrections, 18 runs: 1 to 3 s each on 4 vCPUs (AMD EPYC), summing to 40 s.", "Its runs, timed or not, include those on the perfect crystal, and any on an element, but not those behind its hull of competing phases."]}}